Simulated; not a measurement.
{"formula": "CmTeCl", "space_group": "P4/nmm", "property": "magnetic ground state among collinear orders", "method": {"name": "r²SCAN+rVV10", "program": "dft", "known_error": "On compounds of Ce, Yb and the actinides in our tests, it told rightly whether a magnet has a net moment or is an antiferromagnet in 29 of 41, and gave moments to 30 of 43 that have no magnetic order."}, "notes": ["The moments are spins alone, and a site's is that within a sphere whose radius is about 0.4 of its atom's shortest bond.", "The values with spin–orbit coupling rest on a further run, with no atom moved and the spins started along c. All the others leave it out.", "Nearly all the compounds of Cm from which the hull is built are copies of like elements' compounds, so a missing competing phase is likelier than usual.", "The ground state's two gaps alone don't show whether spin–orbit coupling has inverted the bands.", "With spin–orbit coupling a gap in r²SCAN+rVV10 is usually too narrow, unless the bands are inverted, so it needn't be nearer the real one than the gap without."], "caution": "Some of these results are doubtful; see the notes after them.", "values": {"magnetic_order": "ferromagnetic", "kind_of_order_is_decided_in_this_method": true, "net_moment_μB_per_formula_unit": 7.0, "magnetisation_T": 1.03, "site_moments_μB": {"Cm": 6.8, "Te": -0.05}, "with_spin_orbit": {"sizes_of_spin_moments_μB": {"Cm": 6.64}, "net_spin_moment_μB_per_formula_unit": 6.84}, "without_it_on_the_same_k_points": {"sizes_of_spin_moments_μB": {"Cm": 6.8}, "net_spin_moment_μB_per_formula_unit": 7.0}, "list_of_orders": [{"order": "parallel spins", "energy_meV_per_magnetic_atom": 0}, {"order": "spins opposed in half of the Cm–Cm pairs at 4.41 Å, half at 4.99 Å, half at 5.24 Å and all at 6.24 Å", "energy_meV_per_magnetic_atom": 0.9}, {"order": "spins opposed in all of the Cm–Cm pairs at 4.41 Å, half at 4.99 Å, half at 5.24 Å and none at 6.24 Å", "energy_meV_per_magnetic_atom": 1.6}, {"order": "spins opposed in none of the Cm–Cm pairs at 4.41 Å, all at 4.99 Å, none at 5.24 Å and none at 6.24 Å", "energy_meV_per_magnetic_atom": 3.5}]}, "structure": {"origin_choice": 2, "cell": {"a": 4.412, "c": 8.107}, "sites": [["Cm", "2c", 0.25, 0.25, 0.2404], ["Te", "2c", 0.25, 0.25, 0.6361], ["Cl", "2a", 0.75, 0.25, 0]], "relaxed_in": "r²SCAN+rVV10", "starting_structure": "a calculated one, made by putting other elements into a structure from the Materials Project or the Crystallography Open Database, with its cell estimated from like compounds, by learned potentials and a fit to DFT's volumes"}, "ground_state": {"method": "r²SCAN+rVV10", "program": "dft", "energy_above_hull_meV_per_atom": 0}, "notes_on_the_results": {"notes": ["By their coarse meshes of k-points, the list's energies can be several meV off.", "The pairs that Te bridges at over 140° are Cm–Te–Cm at 6.24 Å (144°).", "This is the lowest state found from six collinear starts. The list's distances and energies, per Cm, are from rougher runs with fewer k-points, on the structure relaxed from parallel spins. With the full k-points, and relaxed only where that promised a gain, the best other state of short period (spins opposed in all of the pairs at 4.41 Å, half at 4.99 Å, half at 5.24 Å and none at 6.24 Å) lies 2.0 meV per Cm higher. An order that turns over less often, as with two layers up and two down, or unevenly, as with one spin in four, lies closer to parallel spins, at +1.2 meV per Cm with the full k-points, but isn't counted as the best other state. The gap depends on the magnetic order: on the k-points of the final runs in r²SCAN+rVV10, an order with opposed spins at +2.0 meV per Cm has a gap about 0.4 eV wider than the given order's. The list leaves out further states, from +3.6 up.", "At its size, the gap in r²SCAN+rVV10 is typically 20 to 40% too narrow, by our tests, and can be under half the real one."]}}